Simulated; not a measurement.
{"formula": "MgO", "crystal": "MgO", "space_group": "Fm-3m", "property": "how much a point defect lowers the lattice thermal conductivity", "of": {"defect": "Ce on Mg's site", "site": "4a (0, 0, 0)", "charge": 2, "unpaired_electrons": 0, "guest's_distance_from_that_site_in_r²SCAN_Å": 0.0, "masses_amu": {"Ce": 140.1, "Mg": 24.3}, "1e20_per_cm3_as_percent_of_the_atoms": 0.092}, "series": ["Defects on Mg's site in MgO, at a charge of +2, as scatterers of heat", "Ce on Mg's site in MgO, at each charge, as a scatterer of heat", "Ce on Mg's site in different crystals, at a charge of +2, as a scatterer of heat"], "method": {"programs": "VASP 6.6.1 for the forces, phono3py 4.13 for three-phonon scattering and the Boltzmann equation, FourPhonon 1.3 for four-phonon scattering, and our own scripts for the sum over the three lowest branches, isotope scattering (by Tamura's formula), relaxations, force constants and T-matrix", "steps": ["The defect's spin and starting structure were taken from a separate search of ours in VASP, among several structures. By that search's energies in r²SCAN, set against HSE06's band edges, this is its stable charge for Fermi levels from 0 to 3.29 eV above the valence-band top, in a gap of 6.54 eV.", "It was relaxed in r²SCAN in supercells of 64 and 216 sites, and from r²SCAN's structure in HSE06 and in PBEsol in 64, each at that method's own lattice constants, in a uniform background charge. Since one k-point can distort a defect in the small supercell, r²SCAN relaxed it there with 4 symmetric ones, and the force that one alone then leaves was taken out of the other two methods' relaxations. Its distances and stretching constants are given for the large supercell in r²SCAN, and for the small one in the other two.", "In each of those, force constants were calculated for the guest and its first neighbours, and for any far-moved or spin-bearing atoms and their neighbours, by moves of ±0.02 Å, with symmetry used for equivalent atoms. In r²SCAN's small supercell that was done for the nearest 19 atoms, out to about the second neighbours, and every method takes the outer ones' part from there. HSE06 and PBEsol take the change from the small supercell to the large one from r²SCAN. Further out, to about 8 Å, the change in the force constants comes from the defect's strain and the pure crystal's third-order constants.", "Each phonon's rate of scattering is the T-matrix's, which holds to all orders for one defect in an endless crystal (after Mingo and others, 2010). It's averaged over the defect's orientations, multiplied by the concentration, and added to the phonon's other rates. A rate that is given for a frequency is a weighted mean over the phonons within about 12% of it, each scaled to it as the fourth power (or within about 20% and as the square, for the pure crystal's). So near a sharp resonance it can be far from the rate at that very frequency. Mass and bonds interfere, so their separate parts don't add up to the whole. A resonance here is a frequency at which one scattering channel's phase shift rises through an odd multiple of π/2, where that channel scatters as strongly as it can. It may be sharp or very broad, and is counted only if the shift goes on by at least 0.1π before it falls back. The shifts are found with the crystal's spectrum smoothed over about 0.2% of its highest frequency, so a resonance that needs a sharper feature of that spectrum, such as a flat band's edge, isn't counted. In 200 tests on coarser grids of frequencies and wavevectors, 96% gave the same result within 3%. In the others the lowest resonance moved by up to 60%, or was found on only one grid.", "The pure crystal was relaxed in each method, at 0 K and with no thermal expansion. HSE06's was relaxed in r²SCAN with the hybrid's change in the forces and stress added, as found in a supercell of 64 atoms.", "Its harmonic force constants come from moving each atom by ±0.02 Å, in r²SCAN in a supercell of 216 atoms. HSE06's and PBEsol's are those, plus the method's own difference from r²SCAN in 64 atoms. Each supercell has one k-point, away from Γ, and a cutoff of 420 eV. The dipoles' long-range part has VASP's Born charges in PBEsol, and the electronic permittivity in r²SCAN from our DFT code. It's multiplied by 1.01 in HSE06 and 0.92 in PBEsol, as fitted to their distant force constants.", "Its third- and fourth-order constants were fitted to the forces in small, randomly shaken supercells, in r²SCAN and in PBEsol. HSE06 has no fit of its own. It takes r²SCAN's, with the third order multiplied by 0.98, the ratio of the two methods' cubic forces in one shaken supercell.", "The conductivity is the lattice's alone, with three-phonon, four-phonon and natural isotope scattering, and is a mean over directions unless one is named. Relaxation times were summed over a mesh of 29,791 wavevectors, except in the three lowest branches, which our own script summed over 6,000 distinct ones that crowd towards Γ. There the three- and four-phonon rates are interpolated, with the three-phonon ones near Γ calculated on meshes two and four times as fine. For longer waves than were calculated, both are taken to fall as the square of the frequency. What the full solution of the Boltzmann equation adds to the relaxation times' result was taken from a mesh of 9,261 wavevectors, and the tunnelling between branches was added."], "known_error": "This method missed our pass mark against measurements at 300 K. For 11 impurities that give few free carriers, r²SCAN's added thermal resistivity is typically off by a factor of 1.6, either way, where the mark was 1.5. The worst three are off by 2.5 to 3, and the conductivity itself typically by 22%. Of 21 pairs of their samples that differ clearly, 15 are in the right order. A twelfth impurity gave no result. No oxide is in that check. It's much worse for dopants that give free carriers. For five in Si, 3C-SiC and GaN, the measured added resistivity is typically four times r²SCAN's, and can be far more, probably because the carriers' own scattering is left out. So these values aren't those of a crystal with that many free carriers. The change in the force constants is cut off beyond the nearest atoms, in every method alike. Against r²SCAN's own forces for a frozen sound wave, on ten dopants, that put the bonds' part of the scattering off by about 10% in the middle of the acoustic band, and by a typical factor of 1.5 (2.7 at worst) at the lowest frequencies tested, either way. Against published calculations of 12 defects, r²SCAN's added resistivity is within 40% for nine. For three shallow dopants it's about two to four times smaller than theirs, which we haven't explained."}, "results": {"r²SCAN": {"mean_conductivity_at_300_K_without_free_carriers_W_per_m_K": {"pure": 50.4, "1e17 per cm³": 50.3, "1e18 per cm³": 49.9, "1e19 per cm³": 46.5, "1e20 per cm³": 31.6, "1e21 per cm³": 11.8}, "defects_per_cm3_that_lower_it_by": {"a tenth": 1.4e+19, "half": 1.9e+20}, "with_1e20_defects_per_cm3": {"fall_at_300_K_percent": 37, "added_thermal_resistivity_at_300_K_m_K_per_kW": 12, "conductivity_at_300_K_with_part_of_the_scattering_W_per_m_K": {"the change of mass alone": 40.1, "the change of the bonds alone": 37.2}, "other_conductivities_W_per_m_K": {"at 200 K": {"pure": 81.8, "with_defects": 42.2}, "at 400 K": {"pure": 36.0, "with_defects": 25.2}, "at 600 K": {"pure": 22.3, "with_defects": 17.5}, "with boundaries that limit free paths to 20 nm, at 300 K": {"pure": 19.7, "with_defects": 14.8}, "with boundaries that limit free paths to 100 nm, at 300 K": {"pure": 32.9, "with_defects": 21.5}, "with boundaries that limit free paths to 1000 nm, at 300 K": {"pure": 44.2, "with_defects": 27.1}}, "below_which_half_of_the_heat_is_carried_by_relaxation_times_at_300_K": {"frequency_THz": {"pure": 6.9}, "free_path_nm": {"pure": 33}}, "mean_scattering_rates_of_phonons_at_300_K_per_ns": {"2 THz": {"by_the_defects": 2.9, "by_their_mass_alone": 3.7, "by_their_bonds_alone": 0.33, "in_the_pure_crystal": 55}, "3 THz": {"by_the_defects": 32, "by_their_mass_alone": 68, "by_their_bonds_alone": 2.1, "in_the_pure_crystal": 140}, "4 THz": {"by_the_defects": 390, "by_their_mass_alone": 450, "by_their_bonds_alone": 7.4, "in_the_pure_crystal": 300}, "6 THz": {"by_the_defects": 120, "by_their_mass_alone": 59, "by_their_bonds_alone": 62, "in_the_pure_crystal": 330}, "8 THz": {"by_the_defects": 150, "by_their_mass_alone": 28, "by_their_bonds_alone": 160, "in_the_pure_crystal": 370}, "12 THz": {"by_the_defects": 240, "by_their_mass_alone": 21, "by_their_bonds_alone": 230, "in_the_pure_crystal": 540}}}, "lowest_resonance": {"frequency_THz": 4.2}, "the_guest's_neighbours": [{"to": "6 O", "distance_Å": 2.19, "stretching_constant_eV_per_Å2": 8.8}], "Mg's_neighbours_in_the_pure_crystal": [{"to": "6 O", "distance_Å": 2.1, "stretching_constant_eV_per_Å2": 1.4}], "principal_stiffnesses_against_moving_that_atom_alone_eV_per_Å2": {"Ce": [28.2, 28.2, 28.2], "Mg in the pure crystal": [12.3, 12.3, 12.3]}}, "HSE06": {"mean_conductivity_at_300_K_without_free_carriers_W_per_m_K": {"pure": 51.2, "1e17 per cm³": 51.2, "1e18 per cm³": 50.8, "1e19 per cm³": 47.3, "1e20 per cm³": 32.2, "1e21 per cm³": 12.0}, "defects_per_cm3_that_lower_it_by": {"a tenth": 1.4e+19, "half": 1.9e+20}, "with_1e20_defects_per_cm3": {"fall_at_300_K_percent": 37, "added_thermal_resistivity_at_300_K_m_K_per_kW": 12, "conductivity_at_300_K_with_part_of_the_scattering_W_per_m_K": {"the change of mass alone": 40.6, "the change of the bonds alone": 38.6}, "other_conductivities_W_per_m_K": {"at 200 K": {"pure": 83.3, "with_defects": 42.9}, "at 400 K": {"pure": 36.7, "with_defects": 25.7}, "at 600 K": {"pure": 22.6, "with_defects": 17.8}, "with boundaries that limit free paths to 20 nm, at 300 K": {"pure": 19.8, "with_defects": 14.9}, "with boundaries that limit free paths to 100 nm, at 300 K": {"pure": 33.2, "with_defects": 21.7}, "with boundaries that limit free paths to 1000 nm, at 300 K": {"pure": 44.8, "with_defects": 27.5}}, "below_which_half_of_the_heat_is_carried_by_relaxation_times_at_300_K": {"frequency_THz": {"pure": 6.8}, "free_path_nm": {"pure": 34}}, "mean_scattering_rates_of_phonons_at_300_K_per_ns": {"2 THz": {"by_the_defects": 3.0, "by_their_mass_alone": 3.9, "by_their_bonds_alone": 0.37, "in_the_pure_crystal": 53}, "3 THz": {"by_the_defects": 32, "by_their_mass_alone": 71, "by_their_bonds_alone": 2.2, "in_the_pure_crystal": 130}, "4 THz": {"by_the_defects": 370, "by_their_mass_alone": 440, "by_their_bonds_alone": 7.3, "in_the_pure_crystal": 290}, "6 THz": {"by_the_defects": 120, "by_their_mass_alone": 58, "by_their_bonds_alone": 50, "in_the_pure_crystal": 330}, "8 THz": {"by_the_defects": 150, "by_their_mass_alone": 28, "by_their_bonds_alone": 150, "in_the_pure_crystal": 370}, "12 THz": {"by_the_defects": 230, "by_their_mass_alone": 21, "by_their_bonds_alone": 230, "in_the_pure_crystal": 540}}}, "lowest_resonance": {"frequency_THz": 4.2}, "the_guest's_neighbours": [{"to": "6 O", "distance_Å": 2.17, "stretching_constant_eV_per_Å2": 8.7}], "Mg's_neighbours_in_the_pure_crystal": [{"to": "6 O", "distance_Å": 2.1, "stretching_constant_eV_per_Å2": 1.3}], "principal_stiffnesses_against_moving_that_atom_alone_eV_per_Å2": {"Ce": [28.5, 28.5, 28.5], "Mg in the pure crystal": [12.3, 12.3, 12.3]}}, "PBEsol": {"mean_conductivity_at_300_K_without_free_carriers_W_per_m_K": {"pure": 50.5, "1e17 per cm³": 50.5, "1e18 per cm³": 50.1, "1e19 per cm³": 46.7, "1e20 per cm³": 31.6, "1e21 per cm³": 11.5}, "defects_per_cm3_that_lower_it_by": {"a tenth": 1.4e+19, "half": 1.9e+20}, "with_1e20_defects_per_cm3": {"fall_at_300_K_percent": 38, "added_thermal_resistivity_at_300_K_m_K_per_kW": 12, "conductivity_at_300_K_with_part_of_the_scattering_W_per_m_K": {"the change of mass alone": 40.2, "the change of the bonds alone": 37.6}, "other_conductivities_W_per_m_K": {"at 200 K": {"pure": 81.1, "with_defects": 41.5}, "at 400 K": {"pure": 36.2, "with_defects": 25.3}, "at 600 K": {"pure": 22.3, "with_defects": 17.5}, "with boundaries that limit free paths to 20 nm, at 300 K": {"pure": 20.0, "with_defects": 15.1}, "with boundaries that limit free paths to 100 nm, at 300 K": {"pure": 33.5, "with_defects": 21.9}, "with boundaries that limit free paths to 1000 nm, at 300 K": {"pure": 44.8, "with_defects": 27.4}}, "below_which_half_of_the_heat_is_carried_by_relaxation_times_at_300_K": {"frequency_THz": {"pure": 6.9}, "free_path_nm": {"pure": 30}}, "mean_scattering_rates_of_phonons_at_300_K_per_ns": {"2 THz": {"by_the_defects": 3.4, "by_their_mass_alone": 4.3, "by_their_bonds_alone": 0.34, "in_the_pure_crystal": 55}, "3 THz": {"by_the_defects": 42, "by_their_mass_alone": 86, "by_their_bonds_alone": 2.0, "in_the_pure_crystal": 150}, "4 THz": {"by_the_defects": 410, "by_their_mass_alone": 400, "by_their_bonds_alone": 7.0, "in_the_pure_crystal": 290}, "6 THz": {"by_the_defects": 110, "by_their_mass_alone": 55, "by_their_bonds_alone": 58, "in_the_pure_crystal": 310}, "8 THz": {"by_the_defects": 140, "by_their_mass_alone": 26, "by_their_bonds_alone": 140, "in_the_pure_crystal": 350}, "12 THz": {"by_the_defects": 240, "by_their_mass_alone": 20, "by_their_bonds_alone": 240, "in_the_pure_crystal": 550}}}, "lowest_resonance": {"frequency_THz": 4.1}, "the_guest's_neighbours": [{"to": "6 O", "distance_Å": 2.18, "stretching_constant_eV_per_Å2": 8.5}], "Mg's_neighbours_in_the_pure_crystal": [{"to": "6 O", "distance_Å": 2.1, "stretching_constant_eV_per_Å2": 1.3}], "principal_stiffnesses_against_moving_that_atom_alone_eV_per_Å2": {"Ce": [27.2, 27.2, 27.2], "Mg in the pure crystal": [11.8, 11.8, 11.8]}}}, "agreement": "At 300 K, 1e20 of these defects per cm³ lower the mean conductivity by 37% in r²SCAN, 37% in HSE06 and 38% in PBEsol. So the methods agree closely on the added resistivity, whose largest value is 1.03 times the smallest. Beside that of the Mg that it replaces, the guest's mean stiffness is 129% higher in r²SCAN, 133% higher in HSE06 and 131% higher in PBEsol. In every method the changes of mass and of the bonds scatter about equally. The lowest resonance is at 4.2 THz in r²SCAN, 4.2 THz in HSE06 and 4.1 THz in PBEsol.", "structure": {"host": {"cell_in_Å": {"r²SCAN": {"a": 4.193}, "HSE06": {"a": 4.197}, "PBEsol": {"a": 4.208}}, "sites_in_r²SCAN": [["Mg", "4a", 0.0, 0.0, 0.0], ["O", "4b", 0.5, 0.5, 0.5]], "starting_structure": "a measured one from the Crystallography Open Database"}, "the_guest's_place_in_r²SCAN_as_fractions_of_the_cell": [0.0, 0.0, 0.0], "nearby_atoms_in_r²SCAN_in_Å_from_the_guest_with_x_along_a_and_y_in_the_plane_of_a_and_b": [["Ce", 0.0, 0.0, 0.0], ["O", 0.0, 0.0, 2.19], ["O", 0.0, 2.19, 0.0], ["O", -2.19, 0.0, 0.0], ["O", 2.19, 0.0, 0.0], ["O", 0.0, -2.19, 0.0], ["O", 0.0, 0.0, -2.19], ["Mg", 2.19, 2.19, 0.0], ["Mg", -2.19, -2.19, 0.0], ["Mg", -2.19, 0.0, -2.19], ["Mg", 0.0, 2.19, -2.19], ["Mg", 2.19, 0.0, 2.19], ["Mg", 0.0, -2.19, 2.19], ["Mg", 2.19, -2.19, 0.0], ["Mg", 0.0, -2.19, -2.19], ["Mg", 2.19, 0.0, -2.19], ["Mg", -2.19, 2.19, 0.0], ["Mg", -2.19, 0.0, 2.19], ["Mg", 0.0, 2.19, 2.19]]}, "notes": {"on all the methods": ["These values are for this defect alone, spread at random, with no clusters or precipitates. The higher concentrations may be far more than the crystal can dissolve.", "A charged defect comes with free carriers or with other defects that balance its charge, and their own scattering is left out, as is any heat that carriers conduct. For a shallow dopant, the free carriers can scatter more than the dopant does.", "The charge's pull on the ions is included only within the supercell. In 16 tests in r²SCAN, carrying it on to 11 Å by Coulomb's law typically raised the added resistivity by about 10% (from −4 to +21%), so it's probably a little low here, unless other charges screen that pull. The rates at the lowest frequencies typically rose by half, and at most nearly threefold, while some others fell. In 56 more tests it moved the lowest resonance by over 10% in about a tenth, and at most by a factor of two.", "Spin–orbit coupling is left out.", "In r²SCAN, the added resistivity at 1e20 per cm³ changes by 0.83% without the finest mesh of wavevectors, by relaxation times, and by under 0.1% if the second neighbours' own force constants come from the strain alone.", "The pure crystal's own force constants and scattering rates were calculated once beforehand, in 138 core-hours, which the runs below leave out.", "VASP prints its BRMIX warning once in a charged cell's first, rough run, since that starts from neutral atoms' density. That one is harmless."]}, "run_times": ["r²SCAN relaxation in VASP, 3 runs (64 to 216 atoms): 446 to 2,338 s each on 32 vCPUs (AMD EPYC, Intel Xeon).", "r²SCAN relaxation in VASP (64 atoms): 85 s on 16 vCPUs (AMD EPYC).", "r²SCAN force constants in VASP (64 atoms): 650 s on 16 vCPUs (AMD EPYC).", "the change in the force constants, and the supercell's stability, 4 runs: 2 s each on 4 vCPUs (AMD EPYC).", "r²SCAN force constants in VASP (216 atoms): 3,929 s on 32 vCPUs (AMD EPYC).", "the T-matrix, and the Boltzmann equation in phono3py, 3 runs: 305 to 342 s each on 16 vCPUs (AMD EPYC).", "the scattering's phase shifts, for any resonances, 3 runs: 45 to 84 s each on 16 vCPUs (AMD EPYC).", "HSE06 relaxation in VASP (64 atoms): 317 s on 16 vCPUs (Intel Xeon).", "HSE06 force constants in VASP (64 atoms): 1,197 s on 16 vCPUs (AMD EPYC).", "PBEsol relaxation in VASP (64 atoms): 62 s on 16 vCPUs (AMD EPYC).", "PBEsol force constants in VASP (64 atoms): 279 s on 16 vCPUs (AMD EPYC)."]}